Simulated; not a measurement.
{"film": "amorphous In–Zn oxide (In:Zn = 1:5)", "defect": "one added H", "series": "Added H atoms in amorphous In–Zn oxide (In:Zn = 1:5), from site to site", "method": "Plane-wave PAW DFT in our DFT code, at the one k-point (¼, ¼, ¼) and at the film's own fixed lattice. r²SCAN found the structures, with the middle of a smooth cutoff at 330 eV in the searches and then at 540 eV. HSE06, DD-PBE0 and HISS are single points at those structures, at 510 eV. DD-PBE0 has 1/ε∞ = 0.253 of exact exchange, by the film's calculated ε∞, and HISS is a double range-separated hybrid. An even number of electrons was relaxed without spin, and then tested for a lower magnetic state in r²SCAN, but in the hybrids only at saddles with a narrow gap. \"HSE06, relaxed\" is no single point, but has each structure converged again in HSE06. At each charge DFT relaxed starting structures about the site, and for a full shell that stayed there a learned potential proposed more. The lowest form at the site was taken, which needn't be the lowest in the cell. Where hops were searched, it then settled, step by step, into any lower minimum that it reaches with its electrons kept, either over less than 0.2 eV or, if that minimum is no hop away, by a way no higher than its lowest hop. Values are for the settled form unless they say otherwise. H was searched throughout one sphere, of radius 3.5 Å about an O, so its forms lie at different places. At +1 it's a hydroxyl. At −1 it was searched as H⁻ on metal, and separately as a hydroxyl beside two electrons that metals trap within 4.2 Å of the H, and a level takes the lower of those in each method unless it says otherwise. That second search mostly began by drawing two metals together as the O between them made way. It had no learned potential, hops or settling, so how fast its form arises is unknown, and charge 0 wasn't started from it. A formation energy has the Fermi level at the conduction edge, counts O from ½O₂ and H from ½H₂ at rest, and has Kumagai and Oba's correction for a charge's images. A level (q/q′) is the Fermi level at which those charges tie. Levels are counted from the same method's conduction edge in the perfect cell, with its atoms at rest, so a negative one is in the gap and a positive one in the band. That edge is at Γ, from a 2×2×2 mesh. Electrons that spread over more than a quarter of the atoms are the band's, and give no value. Atoms' shares and charges, lengths and harmonic wavenumbers are r²SCAN's. A free energy adds the ideal gas and three modes for each atom that comes or goes, and no other change in the film's vibrations or edges. To see whether the glass itself had relaxed, each full shell's form was undone, with any missing O put back in the best of up to 25 holes. A form one hop away wasn't, and may include such a gain. It's the end of one of the lowest few hops, and others may end lower. In, Ga and Zn count as bonded to O within 2.65, 2.35 and 2.5 Å, and to H within 2.45, 2.2 and 2.25. A bond to O is broken or made if it passes that by 0.15 Å on both sides. Coordinates are in Å from the O, the vacant site, the H or the middle of two H.", "film's_making": "The film is modelled by 6 cubic, periodic and stoichiometric cells of 150 atoms, with no surface and no hydrogen of their own. A learned potential cooled each from a melt, at 30 K/ps from 1,900 to 700 K, at no pressure. Most compositions were cooled more slowly, but those like this one then tend to crystallise. 2 more of this film's cells were dropped for beginning to crystallise. r²SCAN relaxed the cells to zero pressure, though a cube keeps a shear stress of about 1 GPa, and aged them: it put a vacancy (neutral, and +2) or a proton at each O, or a hydride beside each metal atom, relaxed, undid that and relaxed again, and kept any form that was over 0.04 eV lower with no O–O or metal–metal bond. A wider search can still find lower ones. A sputtered or ALD film isn't made so, and its structure may differ.", "known_errors": "At 34 sites r²SCAN's search was repeated with twice the effort and another seed. Of their 60 forms, 49 kept their energy within 0.05 eV. Seven came out lower, by up to 0.4 eV (about 30% of r²SCAN's gap), and four higher, by up to 0.75. Forms in five compositions were relaxed again in cells eight times as large, in r²SCAN at the lower cutoff and with no new search. Some bare vacancies then gave their electrons to the band, and fell by 0.4 to 1.5 eV (30% of r²SCAN's gap or more), so the small cell can hold forms that a film wouldn't. They were all three neutral ones whose filled level lay within 0.3 eV of the conduction edge, three of 13 from there to 0.7, and seven of nine at +1 within 0.6, but none of 13 deeper forms. With electrons kept at the defect, 39 levels moved by 0.05 eV (root mean square; 4% of that gap), and 81 formation energies by 0.06, but 20 others, in which more than five atoms move over 0.5 Å, by 0.18 (15%). At the same structures, 16 r²SCAN levels differed in VASP by 0.04 eV, and 40 formation energies by 0.07 (root mean squares; 3 and 5% of the gap). From each method's conduction edge, 29 levels lay on average 0.57 eV higher in r²SCAN than in the RPA with G₀W₀'s edge, and 0.40 higher in HSE06 (19 and 14% of G₀W₀'s gap). DD-PBE0's and HISS's differed from the RPA's by 2 and 5% of it (root mean squares), though their gaps are 17% wider. Those tests were made before the hydroxyl was searched at −1. With about twice the starts its energy stayed within 0.05 eV at 17 of 24 sites, fell at six, by up to 0.3 eV (about 25% of r²SCAN's gap), and rose at one, by 0.4. A site then also starts from the whole cell's other minima, which lowered about one in eight, by a median of 0.3 eV and up to 1.2. Others may be missed by as much. In cells eight times as large, 20 forms with two electrons trapped beside one H were relaxed again too. Five of the nine whose filled level lay over r²SCAN's conduction edge or within 0.3 eV of it gave them to the band, but none of 11 deeper ones. With their electrons kept, their levels moved by 0.05 eV (root mean square; 3% of r²SCAN's gap). With the hydroxyl, 13 r²SCAN levels differed in VASP by 0.02 eV (2% of the gap), and 11 lay on average 0.57 eV over the RPA's, HSE06's 0.36 over, DD-PBE0's 0.04 under and HISS's 0.06 over (19, 12, 1 and 2% of G₀W₀'s gap). The correction for images puts its whole charge at the H, which by a model of two point charges lowers its level by about 0.02 eV.", "lab_check": "We found no measured thermodynamic level or formation energy of this defect in an amorphous film, so those and their trends with composition are unchecked. r²SCAN and HSE06 make H a shallow donor in crystalline ZnO, In₂O₃ and β-Ga₂O₃, as H or muonium is observed to be, while DD-PBE0 and HISS put its (+1/−1) level 0.3 eV under β-Ga₂O₃'s conduction edge. In dense amorphous InGaZnO₄ each method makes the lowest H⁺ stabler than the lowest H⁻ up to the conduction edge, in all eight cells, and in HSE06 no neutral atom was stable at any of 58 sites, as measured carriers and muons imply. A hydroxyl beside two trapped electrons, which was searched after that check, is stabler than the cell's lowest H⁺ at the edge in one of them in DD-PBE0 and HISS, and in none in r²SCAN or HSE06. With no bar set, H⁻'s filled level there (at the 50 or so sites where it stood out from the valence band) was on average 27% shallower in HSE06 than a measured state that grows with H but may be OH's, and 3 to 6% deeper in HISS and DD-PBE0. Five of hydrogen's harmonic wavenumbers in crystalline ZnO and In₂O₃ were 5.3% from measured ones in r²SCAN (root mean square, with the stretches' anharmonicity taken out), which just misses our bar of 5%. HSE06's gap of amorphous InGaZnO₄ is 21% under measured ones, and DD-PBE0's and HISS's are 8 to 9% over.", "cell": {"atoms": "In12 Zn60 O78", "side_Å": 12.24, "film's_density_g/cm³": 5.92}, "site": "cell 3, site 128, an O that was chosen at random, apart from its cell's others", "cell's_gap_eV": {"r²SCAN": 0.87, "HSE06": 1.99, "DD-PBE0": 2.71, "HISS": 2.87, "HSE06, relaxed": 2.01}, "calculated_static_permittivity_in_the_correction": 12.1, "charges": [{"charge": "+1", "starting_structures": "55, of which 10 went to another place or bonding", "hydrogen_is": "a hydroxyl", "hydrogen": [{"nearest_O_Å": 0.997, "next_O_Å": 1.69, "between_those_O_Å": 2.65, "nearest_O's_metals": "Zn at 2.01 Å (4 O), Zn at 2.10 Å (4 O), In at 2.15 Å (5 O)", "Bader_charge_e": 0.61}], "from_the_chosen_site_Å": 2.84, "film's_change": {"furthest_move": "Zn by 1.06 Å", "move_over_0.5_Å": "1 Zn, 1 In and 3 O", "bonds_broken": "1 In–O and 2 Zn–O", "bonds_made": "1 In–O and 2 Zn–O"}, "atoms_within_3.5_Å_xyz": "H 0.00 0.00 0.00; O -0.12 0.84 -0.53; O -0.09 -1.63 0.43; Zn 1.14 0.39 -2.04; Zn -2.19 0.98 -0.22; Zn -1.23 -1.78 -1.26; Zn 1.97 -1.67 0.08; Zn -0.93 -1.16 2.20; O -2.17 0.21 1.53; In 0.33 2.57 0.67; O 0.11 -1.18 -2.58; O 2.79 -0.27 -1.02; O 2.14 1.58 1.34; O 0.45 -0.25 3.40; O -1.77 2.98 0.14; Zn 2.24 0.14 2.68", "H's_wavenumbers_cm⁻¹": [3092, 1116, 991], "formation_energy_eV": {"r²SCAN": -0.94, "HSE06": -0.72, "DD-PBE0": -0.41, "HISS": -0.32, "HSE06, relaxed": -0.7}, "of_which_the_images'_correction_in_r²SCAN_eV": 0.09}, {"charge": "0", "searched_without": "any start from the hydroxyl beside trapped electrons, which with one electron may be a form too, and the lowest", "starting_structures": "2, of which 1 gave electrons to the conduction band", "hydrogen_is": "H on metal", "hydrogen": [{"nearest_O_Å": 2.287, "its_metals": "Zn at 1.81 Å (4 O), In at 2.05 Å (5 O)", "Bader_charge_e": -0.17}], "from_the_chosen_site_Å": 3.13, "film's_change": {"furthest_move": "Zn by 0.20 Å"}, "formation_energy_eV": {"r²SCAN": 2.04, "HSE06": 2.37, "DD-PBE0": 2.38, "HISS": 2.48}}, {"charge": "−1", "searched_as": "H⁻ on metal", "starting_structures": "45, of which 5 went to another place or bonding and 11 gave electrons to the conduction band", "hydrogen_is": "H on metal", "hydrogen": [{"nearest_O_Å": 2.543, "its_metals": "In at 1.81 Å (5 O), Zn at 1.81 Å (4 O)", "Bader_charge_e": -0.44}], "from_the_chosen_site_Å": 3.06, "film's_change": {"furthest_move": "Zn by 0.34 Å"}, "atoms_within_3.5_Å_xyz": "H 0.00 0.00 0.00; In -0.36 -1.74 0.30; Zn 1.20 1.14 -0.74; O 1.79 -0.36 -1.77; O 1.93 1.26 1.09; O -0.18 2.41 -0.92; O -2.35 -0.99 -0.61; O -0.41 -1.11 2.35; Zn 2.44 -0.62 1.21; Zn 0.42 2.08 1.92; Zn 0.33 -0.96 -2.81; O -1.57 1.83 1.79; Zn -2.02 2.27 -0.04; O 1.74 -2.40 0.65; O -0.41 -2.55 -1.71; Zn -1.96 0.09 2.53; O -0.98 0.44 -3.13; Zn -2.60 0.12 -2.14", "H's_wavenumbers_cm⁻¹": [1686, 773, 632], "highest_filled_Kohn–Sham_level_with_over_8%_on_H,_where_near_or_over_the_valence_edge_eV": {"r²SCAN": -0.39, "HSE06": -1.29, "DD-PBE0": -2.0, "HISS": -2.03, "HSE06, relaxed": -1.32}, "formation_energy_eV": {"r²SCAN": 1.66, "HSE06": 1.52, "DD-PBE0": 1.19, "HISS": 1.1, "HSE06, relaxed": 1.49}, "of_which_the_images'_correction_in_r²SCAN_eV": 0.13, "to_add_for_a_free_energy_eV": {"for its H, against 0.05 bar of H₂": {"100 °C": 0.31, "250 °C": 0.43}}}, {"charge": "−1", "searched_as": "a hydroxyl beside two trapped electrons", "starting_structures": "100, of which 71 gave electrons to the conduction band, 1 trapped their charge elsewhere in the film and 7 went to another place or bonding. The structure given was relaxed from a minimum of another search in this cell", "hydrogen_is": "a hydroxyl", "hydrogen": [{"nearest_O_Å": 0.994, "next_O_Å": 1.64, "between_those_O_Å": 2.62, "nearest_O's_metals": "Zn at 1.99 Å (4 O), Zn at 2.01 Å (4 O), Zn at 2.19 Å (3 O)", "Bader_charge_e": 0.61}], "trapped_electrons": {"of_the_highest_filled_level": "Zn with 3 O has 16% (and gains 0.49 e), Zn with 3 O has 13% (and gains 0.36 e), Zn with 3 O has 11% (and gains 0.31 e)", "closest_of_those_metals": "Zn–Zn at 2.49 Å, against 3.20 in the perfect film"}, "from_the_chosen_site_Å": 2.86, "film's_change": {"furthest_move": "O by 2.25 Å", "move_over_0.5_Å": "2 O and 7 Zn", "bonds_broken": "9 Zn–O", "bonds_made": "1 In–O and 6 Zn–O"}, "atoms_within_3.5_Å_xyz": "H 0.00 0.00 0.00; O 0.54 -0.73 -0.41; O -0.96 1.02 0.84; Zn 0.66 2.21 0.52; Zn -0.02 -2.14 1.17; Zn 0.16 -0.57 -2.38; Zn -2.53 0.03 -0.25; Zn 2.52 -0.56 -0.31; Zn -0.52 -0.13 2.55; O -1.85 -0.55 -2.03; O 0.21 2.81 -1.28; O 2.06 1.70 1.72; O -1.31 -3.13 0.08; O 3.00 1.29 -0.99", "H's_wavenumbers_cm⁻¹": [3088, 1087, 1062], "trapped_electrons'_Kohn–Sham_level_eV": {"r²SCAN": -0.15, "HSE06": -0.82, "DD-PBE0": -1.51, "HISS": -1.38, "HSE06, relaxed": -0.82}, "formation_energy_eV": {"r²SCAN": 1.46, "HSE06": 1.28, "DD-PBE0": 0.96, "HISS": 0.94, "HSE06, relaxed": 1.25}, "of_which_the_images'_correction_in_r²SCAN_eV": 0.14, "relaxed_at_+1,_in_r²SCAN_at_the_lower_cutoff": {"over_the_form_given_at_+1_eV": 1.69, "film's_furthest_atom_from_its_first_place_Å": 1.98}}], "level_(+1/−1)_from_the_conduction_edge_eV": {"r²SCAN": 1.2, "HSE06": 1.0, "DD-PBE0": 0.68, "HISS": 0.63, "HSE06, relaxed": 0.97}, "that_level_with_each_form_at_−1_eV": {"searched as H⁻ on metal": {"r²SCAN": 1.3, "HSE06": 1.12, "DD-PBE0": 0.8, "HISS": 0.71, "HSE06, relaxed": 1.09}, "searched as a hydroxyl beside two trapped electrons": {"r²SCAN": 1.2, "HSE06": 1.0, "DD-PBE0": 0.68, "HISS": 0.63, "HSE06, relaxed": 0.97}}, "stable_charge_at_the_conduction_edge,_before_any_hop": {"r²SCAN": "+1", "HSE06": "+1", "DD-PBE0": "+1", "HISS": "+1", "HSE06, relaxed": "+1"}, "those_methods_agree_on_it": true, "notes": ["At charge +1, the film doesn't go back once the defect is undone, but in r²SCAN stays 0.24 eV over where it began.", "At charge 0, in relaxed HSE06, the electrons lie in the conduction band, so there is no value.", "At charge 0, the program warns of gap_may_close in relaxed HSE06.", "At charge 0, relaxing in HSE06 led to another structure, with a move of 2.1 Å, so that has no value.", "In the second form at −1, in r²SCAN, the highest filled level lies over the conduction edge or within 0.3 eV of it, so in a larger cell the band may take its electrons.", "In the second form at −1, the film doesn't go back once the defect is undone, but in r²SCAN stays 0.98 eV over where it began."], "note_on_the_runs": "A run of rough relaxations has up to four, with the time of all and the steps of the longest.", "run_times": ["rough r²SCAN relaxations of a search, in our DFT code, 59 runs (150 to 151 atoms): 36 to 2,225 s each on 4 vCPUs (AMD EPYC, Intel Xeon).", "relaxations with a learned potential, and not DFT, 2 runs (151 atoms): 6 to 7 s each on one shared H100.", "r²SCAN relaxation and single point, in our DFT code, 7 runs (150 to 151 atoms): 123 to 276 s each on 8 vCPUs (AMD EPYC, Intel Xeon).", "single points in HSE06, DD-PBE0, HISS, with the search for lower states, in our DFT code, 5 runs (150 to 151 atoms): 37 to 78 s each on one H100.", "HSE06 relaxation and single point, in our DFT code, 5 runs (150 to 151 atoms): 21 to 48 s each on one H100.", "r²SCAN force constants by finite differences, in our DFT code, 3 runs (151 atoms): 291 to 523 s each on 8 vCPUs (AMD EPYC, Intel Xeon).", "the molecule H₂ in each method, in our DFT code (2 atoms): 64 s on one H200.", "single points in r²SCAN, HSE06, DD-PBE0, HISS, with the search for lower states, in our DFT code (150 atoms): 119 s on one H100.", "single points in HSE06, with the search for lower states, in our DFT code (150 atoms): 34 s on one H100."]}